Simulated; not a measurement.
{"formula": "CdGaSbS", "space_group": "R3m", "property": "point defect", "of": {"defect": "Ga vacancy"}, "method": {"name": "r²SCAN+rVV10 supercell at one k-point, searched from several starting structures in PBEsol, corrected for its size, and set against HSE06's band edges", "program": "VASP 6.6.1, with our DFT code for the band edges and the permittivity, and pydefect 0.10.1 for the correction", "known_error": "This sort of defect wasn't checked systematically, but donors' levels deeper than 0.1 eV were 0.4 eV from measured ones on average, and anion vacancies' 0.6 eV; formation energies were 0.5 eV off for Schottky and Frenkel pairs, nearly all in halides, and a like calculation of neutral oxygen vacancies was 0.8 eV off."}, "notes": ["Charges from +1 to −3 were calculated, in a supercell of 48 atoms whose images lie 11.2 Å apart. There, at one mean-value k-point, away from Γ, VASP relaxed 21 defect structures with PBEsol, and then, with r²SCAN+rVV10, the best at each charge that the defect held. A relaxation stops, often at its first step in the second functional, once it is predicted to gain under 4 meV more in the first or 8 meV in the second, and that gain is counted. One that runs out of steps may have up to 50 meV left. The size correction (after Kumagai and Oba) uses a static permittivity of 11.7 to 12.4 by axis.", "The remaining notes are on the crystal's structure and ground state.", "Without spin–orbit coupling, a narrow gap in r²SCAN+rVV10 of a compound of Sb, Te, Hg or Tl can be too wide as well as too narrow.", "With spin–orbit coupling a gap in r²SCAN+rVV10 is usually too narrow, so it needn't be nearer the real one than the gap without."], "caution": "Some of these results are doubtful; see the notes after them.", "structure": {"cell": {"a": 4.239, "c": 20.65}, "sites": [["Cd", "3a", 0, 0, 0], ["Ga", "3a", 0, 0, 0.489], ["Sb", "3a", 0, 0, 0.8655], ["S", "3a", 0, 0, 0.3762]], "relaxed_in": "r²SCAN+rVV10", "starting_structure": "a calculated one, made by putting other elements into a structure from the Materials Project or the Crystallography Open Database and relaxing it with the learned potential PET-OMat"}, "values": {"host_band_gap_eV": 0.91, "stable_charges": [0, -1, -2], "further_charges_may_be_stable": true, "transition_levels": [{"charges": "0/-1", "above_valence_band_eV": 0.03, "below_conduction_band_eV": 0.88, "kind": "shallow acceptor"}, {"charges": "-1/-2", "above_valence_band_eV": 0.67, "below_conduction_band_eV": 0.23}], "formation_energy_with_fermi_level_at_valence_band_top_eV": {"+1": 2.7, "0": 2.26, "-1": 2.29, "-2": 2.96, "-3": 4.01}, "formation_energy_with_fermi_level_in_mid_gap_eV": 1.83, "growth_for_these_energies": {"favours_the_defect": "most", "chemical_potentials_from_elements_at_0_K_eV": {"Ga": -0.41}, "in_equilibrium_with": ["the phases into which the crystal would decompose, in its place", "elemental Sb", "solid GaSb from the Materials Project"]}, "opposite_growth": {"chemical_potentials_from_elements_at_0_K_eV": {"Ga": 0.0}, "in_equilibrium_with": ["the phases into which the crystal would decompose, in its place", "elemental Ga"], "adds_to_formation_energy_eV": 0.41}, "unpaired_electrons": {"-1": 0, "-2": 1}, "capture_of_a_carrier": {"charge_before": -2, "captures": "hole", "zero_phonon_line_eV": 0.67, "relaxation_energy_eV": 0.17, "mean_phonon_energy_meV": 18, "huang_rhys_factor": 9.4, "classical_barrier_to_nonradiative_capture_eV": 0.39, "emission_peak_if_radiative_eV": 0.51, "emission_width_at_300_K_eV": 0.22}}, "ground_state": {"method": "r²SCAN+rVV10", "program": "our DFT code", "energy_above_hull_meV_per_atom": 14, "magnetic_order": "none"}, "repeats": [{"of": "the study of a defect", "report": ["With r²SCAN+rVV10, our DFT code recomputed the charge states that are stable or nearly so, on VASP's structures, with its own PAW files and elemental energies. The conditions of growth, the permittivity and HSE06's shift of the band edges weren't recomputed. Our DFT code's orbitals weren't examined, so VASP's runs decide which states count, and which of them move with a band edge. VASP's values are in brackets. Counting from the valence-band top, it has (0/−1) shallow, about 0.029 eV from the valence-band top by a hydrogen-like model (shallow, about 0.029 eV from the valence-band top by a hydrogen-like model); (−1/−2) at 0.68 eV (0.67 eV). The defect's formation energy in mid-gap is 1.91 eV (1.83 eV), and its emission peaks at 0.51 eV (0.51 eV). The band is 0.22 eV wide (0.22 eV) at 300 K, but that keeps the phonons' energy from VASP's forces. A shallow level comes from our DFT code's own mass, but the search for a deeper state wasn't repeated. The light is that of the transition that was picked from VASP's levels, and its relaxation is 0.17 eV (0.17 eV).", "VASP finds no donor level, and the states that our DFT code repeated give none. A shallow level is a hydrogen-like estimate from our DFT code's own mass, and the search for a deeper state wasn't repeated."], "run_times": {"this_calculation": ["Our DFT code, r²SCAN+rVV10 single point, 5 runs (1 k-point): from 30 s (47 atoms, charged cell) to 59 s (47 atoms, spin-polarised, charged cell) on 4 vCPUs (Intel Xeon), summing to 3.2 min.", "pydefect, finite-size charge corrections, 4 runs: 2 s each on 4 vCPUs, summing to 8 s.", "Our DFT code, r²SCAN+rVV10 single point with band energies, 2 runs (4 atoms, 196 k-points): 9 s (bands at 4 k-points) and 11 s (bands at 26 k-points) on 4 vCPUs (Intel Xeon).", "Together these used 15 vCPU-minutes."]}}], "notes_on_the_results": {"notes": ["Aligned by the mean electrostatic potential, HSE06's valence-band top lies 0.17 eV below r²SCAN+rVV10's, and its conduction-band bottom 0.24 eV above r²SCAN+rVV10's, whose gap is 0.50 eV with the supercell's settings. These values leave out spin–orbit coupling, which narrows the ground state's gap by 0.20 eV. Unless it is said below, a deep level stays put while those edges move, so its depth changes by that edge's shift.", "The level (0/−1) is shallow: no deeper state of its hole was found by a search that began in PBEsol, and a hydrogen-like model with a calculated band mass of 0.32 free-electron masses binds it by roughly 0.029 eV. No positive state was found to be stable in the gap (though the crossing (+1/−1) lies only 0.21 eV inside the valence band).", "At a charge of −2, with one unpaired electron and 36% of the atoms' spin on one Sb, its nearest S (at first 2.33 Å away) moves about 0.05 Å inwards, and its 3 nearest Sb (at first 2.60 Å away) move about 0.45 Å inwards. At a charge of −1, its nearest S (at first 2.33 Å away) moves about 0.05 Å inwards, and its 3 nearest Sb (at first 2.60 Å away) move about 0.45 Å inwards.", "At a charge of +1 it or the atoms near it can rearrange, but the best such structure that was found misses being stable by 0.44 eV where it comes nearest: one Sb atom nearby moves 1.5 Å towards the site, and then has 1 S at 2.52 Å, 2 Ga at 2.92 Å and 2 Sb at 3.09 Å.", "These energies put the crystal 14 meV per atom above its competing phases of other formulas, which is within the functional's error, so it is taken as level with them, which narrows the chemical potentials' range or fixes them.", "At a charge of −2 the defect can capture a hole from the valence-band top, which frees 0.67 eV. The atoms then move, by 4.0 amu^½ Å in mass-weighted distance, and give 0.17 eV to phonons, so the emission peaks at 0.51 eV. Of that relaxation, 0.05 eV is the correction for the cell's size, mostly for the ions' polarisation beyond it. The motion and its forces are only those within the cell. By the forces that set off that motion, the phonons' mean energy is 18 meV, and so the Huang–Rhys factor is 9.4. That makes the band 0.13 eV wide at half its height in the cold, and 0.22 eV at 300 K. The two states' parabolas cross 0.39 eV up, which is the classical barrier to capture without light. Any error in HSE06's gap passes into these energies. Stiff modes rule the phonons' mean energy, so the Huang–Rhys factor is a lower bound. In our tests in GaN, this method's emission peaks were 0.15 to 0.9 eV too low.", "At a charge of −1 or above, the vacancy's holes can bond the anions around it in many ways. So further starting structures brought those anions together, or moved one towards the empty site. The most promising new structures, if any, were also relaxed in r²SCAN+rVV10, and count where it finds them clearly lower. A still lower one isn't ruled out. That near the conduction-band bottom, and at so high a charge, (−1/−2) may not lie in the gap at all, given the error of the correction for the cell's size.", "The closed shell at a charge of −3 didn't come out stable, but may be, since in r²SCAN the size correction and the valence-band top's move to HSE06's come to over two thirds of its level's height.", "At a charge of −3, where it isn't stable, the last carriers may be the band's own, which only so small a cell holds near the defect. The size correction reaches 1.6 eV, so the energy at a charge of −3 is less sure. The level (−1/−2) lies inside r²SCAN's own conduction band, and would leave the gap if it moved with that edge to HSE06's. Only the nearest neighbours are listed, so longer bonds may be left out."]}, "run_times": {"this_property": ["Our DFT code, r²SCAN single point, 2 runs (4 atoms): 6 s (108 k-points) and 8 s (392 k-points) on 4 vCPUs (AMD EPYC).", "Our DFT code, r²SCAN single point with band energies, 4 runs (4 atoms): from 5 s (196 k-points, bands at 4 k-points) to 13 s (242 k-points, bands at 150 k-points) on 4 vCPUs (AMD EPYC), summing to 32 s.", "Our DFT code, HSE06 single point with band energies (4 atoms, 196 k-points, bands at 1 k-point): 36 s on 16 vCPUs (AMD EPYC).", "Our DFT code, r²SCAN DFPT Γ-point phonons, permittivity and Born charges with their ground state (4 atoms, 392 k-points, further k-points of its own for the field's response): 1.7 min on 4 vCPUs (AMD EPYC).", "pydefect, finite-size charge corrections, 24 runs: 1 to 3 s each on 4 vCPUs, summing to 48 s.", "Its runs, timed or not, include those on the perfect crystal, and any on an element, but not those behind its hull of competing phases."]}}